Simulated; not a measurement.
{"formula": "MgSb2F12", "space_group": "P-1", "property": "quasiparticle band gap", "method": {"name": "G₀W₀ from r²SCAN, without phonons or spin–orbit coupling, but for the values that name the coupling", "program": "dft", "known_error": "In our tests on 11 crystals to which it gave over 7 eV, G₀W₀ from r²SCAN missed the measured band gap by 0.45 eV on average and by up to 0.9, and was too wide in all five oxides and too narrow in three of four fluorides."}, "notes": ["For the gap with spin–orbit coupling, each band edge is moved as the coupling moves it in r²SCAN.", "Excitons absorb light below this gap: in our calculations on halides by 0.1 eV in a network with a narrow gap, as in PbI₂, and by 0.5 to 2.3 eV where the gap is wide or the complexes are separate, as in NaCl, LiF and Cs₂TiBr₆.", "The DFT code gives the quasiparticle levels, and our own scripts extrapolate them in plane waves and k-points and interpolate them onto a denser mesh of k-points.", "Coordinates of k are in the reciprocal axes of the conventional cell."], "caution": "Some of these results are doubtful; see the notes after them.", "structure": {"cell": {"a": 4.933, "b": 5.337, "c": 8.507, "alpha": 74.33, "beta": 89.59, "gamma": 63}, "sites": [["Mg", "1a", 0, 0, 0], ["Sb", "2i", 0.2654, 0.5104, 0.7337], ["F", "2i", 0.0092, 0.7339, 0.8724], ["F", "2i", 0.0345, 0.2604, 0.4468], ["F", "2i", 0.0737, 0.26, 0.807], ["F", "2i", 0.4502, 0.7464, 0.0636], ["F", "2i", 0.4575, 0.7456, 0.7112], ["F", "2i", 0.4617, 0.7467, 0.3708]], "relaxed_in": "r²SCAN+rVV10", "starting_structure": "a guess, made by putting other elements into another crystal's structure, and relaxing or resizing it with learned potentials"}, "values": {"band_gap_eV": 9.66, "gap_type": "indirect, but nearly direct", "valence_top_at": "zone-boundary point k = (0, 0, 0.5)", "conduction_bottom_at": "Γ", "least_direct_gap_eV": 9.67, "least_direct_gap_at": "Γ", "numerical_error_eV": 0.1, "quasiparticle_weight_at_valence_top": 0.8, "quasiparticle_weight_at_conduction_bottom": 0.87, "gap_between_the_same_states_in_r²SCAN_eV": 5.57, "gap_between_the_same_states_with_bare_exchange_eV": 17.6, "band_gap_with_spin_orbit_eV": 9.66, "least_direct_gap_with_spin_orbit_eV": 9.68}, "ground_state": {"method": "r²SCAN+rVV10", "program": "dft", "energy_above_hull_meV_per_atom": 0, "band_gap_eV": 5.54, "band_gap_with_spin_orbit_eV": 5.55, "magnetic_order": "none"}, "notes_on_the_results": {"notes": ["G₀W₀ starts from r²SCAN without rVV10, whose gap on this structure is 5.57 eV.", "Other k-points, in another valley or along a flat band, lie so near an edge in energy that whether the gap is direct is too close to tell. Taken at face value, the valence band is 0.02 eV lower at Γ than at the zone-boundary point k = (0, 0, 0.5).", "On 40 k-points, with the screening and the empty bands cut off at 100 eV, G₀W₀'s gap is an unconverged 9.32 eV. Extrapolating the mesh, from 18 and 40 points, changes that by −0.01 eV. Extrapolating the basis, by runs with harder PAW files and cutoffs of up to 260 eV on a coarser mesh, and by a remainder that is fitted to higher cutoffs in small cells, changes it by +0.35 eV. The numerical error is about ±0.10 eV, mostly from the basis.", "Leaving out phonons usually makes so wide a gap wider than the real one, but G₀W₀ itself can fall short here, and the two errors then partly cancel: against measured gaps with the phonons' narrowing removed, G₀W₀ from r²SCAN was 0.3 eV too narrow in MgO and 0.9 in LiF.", "Spin–orbit coupling changes r²SCAN's gap by under 0.02 eV."]}, "run_times": {"this_property": ["G₀W₀@r²SCAN quasiparticle energies with their ground state, 4 runs (15 atoms): from 12 s (4 k-points, 494 bands, 100 eV screening cutoff) to 41 s (4 k-points, 984 bands, 165 eV screening cutoff) on 4 vCPUs (Intel Xeon), summing to 2.0 min.", "G₀W₀@r²SCAN quasiparticle energies with their ground state, 2 runs (15 atoms): 31 s (4 k-points, 1,881 bands, 260 eV screening cutoff) and 33 s (40 k-points, 494 bands, 100 eV screening cutoff) on 16 vCPUs.", "r²SCAN+rVV10 single point with band energies (15 atoms, 60 k-points, bands at 25 k-points): 6 s on 16 vCPUs (AMD EPYC).", "r²SCAN single point (15 atoms, 60 k-points): 13 s on 4 vCPUs (AMD EPYC).", "r²SCAN single point (15 atoms, 224 k-points): 10 s on 16 vCPUs (AMD EPYC).", "r²SCAN single point with band energies (15 atoms, 60 k-points, bands at 192 k-points): 12 s on 16 vCPUs (AMD EPYC).", "r²SCAN single point with band energies (15 atoms, 60 k-points, bands at 14 k-points): 11 s on 4 vCPUs (AMD EPYC).", "r²SCAN+SOC single point with band energies (15 atoms, 60 k-points, with a search for the band edges over many further k-points): 17 s on 16 vCPUs (Intel Xeon).", "Together these used 39 vCPU-minutes."]}}